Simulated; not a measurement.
{"formula": "Ba2MgZrSe5", "space_group": "Cmc2_1", "property": "orbital make-up of the electronic states", "method": {"name": "r²SCAN+rVV10, with Löwdin's projections of the states", "program": "our DFT code", "known_error": "In our tests on 61 crystals, our DFT code and VASP agreed within 0.05 eV on a centre and 1 point on a share nine times in ten, but another choice of orbitals often changes a share by 10 to 60% of itself, and typically moves a centre by 0.1 eV, or by 0.3 for an early metal's d and 0.7 for a metal's p."}, "notes": ["Our DFT code projects the states on free atoms' orbitals, made orthogonal by Löwdin's method, and our own script averages over energy, so counts and shares are approximate.", "A shell's centre is the mean energy of the middle 80% of its filled states, over all its element's atoms, and its marks are the means around their 10% and 90% points. Its count includes its share of the bonds, so a formally empty shell has one too.", "Energies are from the valence-band top, and states are counted down to −17 eV. A shell may have gaps between its marks, so its centre is a mean and needn't be a level. Weight in a distant band can pull a mark far out, and the centre too.", "The shares of the highest filled and the lowest empty state are means over any states that are degenerate with them. Those within 0.3 eV can differ, since a flatter band nearby can outweigh that state.", "The rest of the states lies in shells that aren't named, such as most elements' outer s, or in no orbital, as between the atoms. Most metals' empty p shells aren't projected on, so their neighbours' counts and shares take in part of that weight.", "The empty d shell of Ba is projected on for the shares, and not for the counts.", "The d shell of Ba is wide enough to take in part of the neighbours' states, so its weight in the filled states can be too high.", "These states are calculated without spin–orbit coupling, which would split Ba 5p and Se 4p."], "caution": "The crystal's structure or ground state is in some doubt; see the notes after the results.", "values": {"filled_shells": {"Ba 5p": {"electrons_per_atom": 6.0, "centre_eV": -12.24, "lower_mark_eV": -13.0, "upper_mark_eV": -11.2}, "Zr 4d": {"electrons_per_atom": 2.6, "centre_eV": null, "lower_mark_eV": null, "upper_mark_eV": -1.3}, "Se 4p": {"electrons_per_atom": 5.1, "centre_eV": -1.77, "lower_mark_eV": -3.3, "upper_mark_eV": -0.5}}, "shares_within_0.3_eV_of_the_valence_band_top_percent": {"Se 4p": 92, "Ba 5d": 4, "Zr 4d": 1, "the rest": 3}, "shares_within_0.3_eV_of_the_conduction_band_bottom_percent": {"Zr 4d": 72, "Se 4p": 10, "Ba 5d": 9, "the rest": 9}, "shares_of_the_highest_filled_state_percent": {"Se 4p": 95, "Ba 5d": 2, "the rest": 3}, "shares_of_the_lowest_empty_state_percent": {"Zr 4d": 69, "Ba 5d": 14, "Se 4p": 7, "the rest": 10}}, "structure": {"cell": {"a": 4.189, "b": 18.417, "c": 13.256}, "sites": [["Ba", "4a", 0, 0.1082, 0], ["Ba", "4a", 0, 0.1295, 0.3767], ["Mg", "4a", 0, 0.4437, 0.2363], ["Zr", "4a", 0, 0.2114, 0.6672], ["Se", "4a", 0, 0.0637, 0.6296], ["Se", "4a", 0, 0.2833, 0.0335], ["Se", "4a", 0, 0.3057, 0.3058], ["Se", "4a", 0, 0.3524, 0.6836], ["Se", "4a", 0, 0.4978, 0.9049]], "relaxed_in": "r²SCAN+rVV10", "starting_structure": "a calculated one from the Alexandria database"}, "ground_state": {"method": "r²SCAN+rVV10", "program": "our DFT code", "energy_above_hull_meV_per_atom": 38, "magnetic_order": "none"}, "notes_on_the_results": {"notes": ["Part of Zr 4d lies far down, among the s bands, which pull its lower mark down to −8.4 eV, and can pull its centre too, which comes out at −2.75 eV, so neither is given as a value.", "The highest energy at which Ba 5p holds most of the states is −11.96 eV, with no empty range between that and the next filled states.", "The remaining notes are on the crystal's structure and ground state.", "At its size, the gap in r²SCAN+rVV10 is typically 20 to 40% too narrow, by our tests, and can be under half the real one."]}, "run_times": {"this_property": ["Our DFT code, r²SCAN+rVV10 single point with density of states, 2 runs (18 atoms, 108 k-points, 980-point k-mesh for the density of states): 4.3 to 6.6 min each on 16 vCPUs (Intel Xeon).", "Of these, the runs added for the analysis of the shells (methods run: r²SCAN+rVV10) used 1.8 vCPU-hours.", "Of these, the runs added for the analysis of the band edges (methods run: r²SCAN+rVV10) used 70 vCPU-minutes.", "A calculation may also rest on runs that weren't added for it."]}}